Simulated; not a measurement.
{"formula": "KCa2CeBr8", "space_group": "P2/m", "property": "effective masses", "method": {"name": "r²SCAN+U without spin–orbit coupling or phonons, as the bare bands' conductivity masses, averaged over each edge's carriers at 300 K", "program": "The DFT code and BoltzTraP2 26.3.1"}, "notes": ["A carrier's mass is the harmonic mean over directions.", "The distance to the next band is the least at one k-point, among the states within 0.1 eV of the edge.", "A density-of-states mass is that of one band with both spins which would hold as many carriers.", "The moments are held in their order, which a real crystal may have lost at 300 K. Another order, even of nearly the same energy, can halve or double a heavy mass.", "Values are capped at 50 mₑ. A heavier mass is only rough, and the interpolation's noise can make it far too light.", "These masses can depend strongly on the U, and with the same U two codes differed by a quarter in one of our tests. Real carriers in such a crystal may hop as small polarons, which are left out.", "Coordinates of k are in the reciprocal axes of the conventional cell.", "The remaining notes are on the crystal's structure and ground state.", "In our tests on UO₂, CeO₂ and CeF₃, the gap in r²SCAN+U was about 1 to 3 eV too narrow (against the measured gaps in Chen and Kaltsoyannis, J. Phys. Chem. C 126, 11426, 2022; Lukens et al., Chemical Science, 2023; and Itoh et al., Journal of Luminescence, 2009).", "r²SCAN+U can choose the wrong magnetic order, or give one to a crystal that really has none."], "caution": "Some of these results are doubtful; see the notes after them.", "values": {"electron_mass_mₑ": "over 50", "electron_masses_by_direction_mₑ": {"at 3° from [10−1]": 30, "at 6° from [101]": "over 50", "along b": "over 50"}, "electron_density_of_states_mass_mₑ": 19, "effective_density_of_conduction_states_at_300_K_per_cm3": 2e+21, "conduction_bottom_at": "zone-boundary point k = (0, 0.5, 0.5)", "distance_to_the_next_conduction_band_of_its_spin_eV": 0.0, "distance_to_the_conduction_bottom_of_the_other_spin_eV": 0.88, "hole_mass_mₑ": "over 50", "hole_masses_by_direction_mₑ": {"at 12° from the normal to the bc plane": "over 50", "at 12° from c": "over 50", "along b": "over 50"}, "hole_density_of_states_mass_mₑ": 20, "effective_density_of_valence_states_at_300_K_per_cm3": 2.2e+21, "valence_top_at": "zone-boundary point k = (0, 0.5, 0)", "distance_to_the_next_valence_band_of_its_spin_eV": 0.92, "distance_to_the_valence_top_of_the_other_spin_eV": 0.92}, "structure": {"cell": {"a": 6.751, "b": 8.978, "c": 7.097, "beta": 90.2}, "sites": [["K", "1a", 0, 0, 0], ["Ca", "2l", 0.5, 0.2434, 0.5], ["Ce", "1b", 0, 0.5, 0], ["Br", "2m", 0.2708, 0, 0.6392], ["Br", "2n", 0.264, 0.5, 0.6607], ["Br", "4o", 0.2509, 0.273, 0.1663]], "relaxed_in": "r²SCAN+U (U = 1 eV on Ce)", "starting_structure": "a calculated one from the Alexandria database"}, "ground_state": {"method": "r²SCAN+U", "program": "dft", "energy_above_hull_meV_per_atom": 47, "magnetic_order": "ferromagnetic", "kind_of_order_is_decided_in_this_method": false}, "notes_on_the_results": {"notes": ["Electrons, whose edge lies at the zone-boundary point k = (0, 0.5, 0.5): 30.3 mₑ at 3° from [10−1], 130 at 6° from [101] and 510 along b, with a harmonic mean of 70. Their density-of-states mass, that of one band with both spins which would hold as many carriers as all their valleys do, is 18.6 mₑ. At the edge's own wavevector, the next band of its spin lies 0.04 eV higher. Among the states within 0.1 eV of the edge, that vertical distance falls to zero. The other spin's edge lies about 0.88 eV higher.", "The valence band comes within 0.02 eV of its top at the zone-boundary point k = (0, 0.5, 0.5) too.", "Holes, whose edge lies at the zone-boundary point k = (0, 0.5, 0): 17000 mₑ at 12° from the normal to the bc plane, 33000 at 12° from c and over 100000 along b, with a harmonic mean of 33000. Their band comes within 0.02 eV of that edge at the zone-boundary point k = (0, 0.5, 0.5), where the gap counts as direct. Their density-of-states mass, that of one band with both spins which would hold as many carriers as all their valleys do, is 19.9 mₑ. At the edge's own wavevector, the next band of its spin lies 1.00 eV lower. Among the states within 0.1 eV of the edge, that vertical distance falls to about 0.92 eV. The other spin's edge lies about 0.92 eV lower.", "HSE06 puts the conduction bottom at Γ, so the electrons' masses may differ from these.", "HSE06 puts the valence top at zone-boundary point k = (0.5, 0, −0.5), so the holes' masses may differ from these.", "The gap of these bands, 2.12 eV, is well under HSE06's, 4.13, so their edges may be other states than the real ones, or have other shapes.", "The conduction band may be cerium's 4f, which r²SCAN misplaces.", "The remaining notes are on the crystal's structure and ground state.", "The magnetic order is undecided, since the lowest states are too close to rank with confidence."], "on_the_method": {"known_error": "We have no test on magnets or on bands as narrow as its electrons' and holes', whose masses depend strongly on the functional and the U, and whose real carriers often hop as small polarons."}}, "run_times": {"this_property": ["r²SCAN+U single point with band energies, 4 runs (12 atoms, 108 k-points, spin-polarised): from 24 s (bands at 40 k-points) to 2.6 min (bands at 320 k-points) on 16 vCPUs, summing to 6.9 min.", "BoltzTraP2, band interpolation and Boltzmann transport (12 atoms, 4 bands, 40 irreducible k-points): 3 s on 4 vCPUs (Intel Xeon).", "Together these used 1.9 vCPU-hours."]}}